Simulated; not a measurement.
{"property": "segregation of a dopant, solute or vacancy to a planar fault", "host": "Ti", "host_structure": "hcp", "fault": "I2 stacking fault on (0 0 0 1)", "guest": "W on a site of Ti", "series": ["Guests on sites of Ti at the I2 stacking fault on (0 0 0 1) in hcp Ti"], "definition": "A segregation energy is that of the cell with the guest at a site, less that with it at the reference, 10.5 Å from the fault's middle. A negative one means that the fault binds the guest.", "method": "r²SCAN, with plane waves and PAW, in a fixed periodic cell of 120 sites, in which the faults lie 23 Å apart and the guest 10.2 Å from its images. The learned potential PET-MAD, which knows no charge, relaxed 15 starts, with the guest or its neighbours pushed off each site. r²SCAN relaxed every atom, from each ideal site, keeping each start's symmetry. The plane waves faded out smoothly about a cutoff of 360 eV, with Gaussian smearing of 0.2 eV, and energies are taken to zero width. It was relaxed on 3×3×1 k-points, and its energy is on 6×6×2. The DFT code's search for lower electronic states ran on each final structure, on the coarser mesh, and included magnetic ones. PBEsol and RPBE repeated the main sites as single points on r²SCAN's structures, at 330 and 330 eV. The structures were scaled by 0.989 for PBEsol and 1.011 for RPBE, which brings the pure host to that functional's own volume. There is no spin–orbit coupling, and no vibration or temperature. Neighbours are listed out to 3.51 Å, or to 1.22 times the nearest one's distance if that is more. As the guest left the centre of a far site, it was also pushed that way at each site where it had stayed at the centre, and the opposite way to its move at every site, and relaxed again.", "known_errors": "No segregation energy has been checked directly. The changes that they imply in an intrinsic fault's energy missed their check against four measured alloys of Cu and Ag, with 5 to 10% of solute: all fell, as measured, but the median error was 75% (8 mJ/m²), and the three of Cu fell too far. Wider or longer cells, or denser k-meshes, moved the energies of ten substitutional solutes in nonmagnetic elemental metals by 0.005 eV (5%) on average, and at most by 0.02. Larger cells weren't tried in compounds. A search with three times the starts and no symmetry changed one of 13 cases drawn at random, none of them an interstitial, by over 0.01 eV. That was Ni in TiN, by 0.06, which can leave its site in several directions. A metal's expansion is an estimate, corrected by the finer mesh's stress and a guessed stiffness, and can differ by 0.05 Å from its relaxed structure's.", "segregation_energy_on_the_site_nearest_the_fault's_middle_eV": {"r2SCAN": -0.318, "PBEsol": -0.259, "RPBE": -0.254}, "agreement": "The methods agree on the sign. They span 0.064, or 23% of their mean size.", "sites": [{"height_ang": -1.17, "segregation_energy_eV": {"r2SCAN": -0.318, "PBEsol": -0.259, "RPBE": -0.254}, "r2SCAN": {"without_the_guest": {"stacking": "cubic", "neighbours_ang": "3 Ti at 2.888, 3 Ti at 2.895, 6 Ti at 2.936"}, "neighbours_ang": "5 Ti at 2.858, 1 Ti at 2.861, 6 Ti at 2.932", "move_off_the_site_ang": 0.02, "segregation_on_the_coarser_mesh_eV": -0.298}}, {"height_ang": -3.51, "segregation_energy_eV": {"r2SCAN": -0.123, "PBEsol": -0.12, "RPBE": -0.106}, "r2SCAN": {"without_the_guest": {"stacking": "hexagonal", "neighbours_ang": "3 Ti at 2.883, 3 Ti at 2.888, 6 Ti at 2.936"}, "neighbours_ang": "2 Ti at 2.814, 2 Ti at 2.841, 2 Ti at 2.855, 2 Ti at 2.877, 1 Ti at 2.915, 1 Ti at 2.950, 2 Ti at 3.002", "move_off_the_site_ang": 0.13, "segregation_on_the_coarser_mesh_eV": -0.115}}, {"height_ang": -5.84, "segregation_energy_eV": {"r2SCAN": -0.031}, "r2SCAN": {"without_the_guest": {"stacking": "hexagonal", "neighbours_ang": "3 Ti at 2.868, 3 Ti at 2.883, 6 Ti at 2.936"}, "neighbours_ang": "2 Ti at 2.838, 2 Ti at 2.854, 3 Ti at 2.869, 3 Ti at 2.900, 2 Ti at 2.939", "move_off_the_site_ang": 0.05, "segregation_on_the_coarser_mesh_eV": -0.026}}, {"height_ang": -8.16, "segregation_energy_eV": {"r2SCAN": -0.005}, "r2SCAN": {"without_the_guest": {"stacking": "hexagonal", "neighbours_ang": "3 Ti at 2.868, 3 Ti at 2.876, 6 Ti at 2.936"}, "neighbours_ang": "4 Ti at 2.825, 2 Ti at 2.829, 2 Ti at 2.897, 1 Ti at 2.906, 1 Ti at 2.911, 2 Ti at 3.003", "move_off_the_site_ang": 0.13, "segregation_on_the_coarser_mesh_eV": -0.002}}, {"height_ang": -10.48, "role": "the reference", "stands_at_eV": 0.0, "r2SCAN": {"without_the_guest": {"stacking": "hexagonal", "neighbours_ang": "3 Ti at 2.871, 3 Ti at 2.876, 6 Ti at 2.936"}, "neighbours_ang": "2 Ti at 2.812, 4 Ti at 2.826, 2 Ti at 2.895, 2 Ti at 2.919, 2 Ti at 3.017", "move_off_the_site_ang": 0.15}}], "change_in_the_fault's_energy_for_each_percent_of_those_sites_mJ_per_m2": {"about": "It's an estimate for dilute guests spread at random, with no segregation. One part sums the energies on the 6 atomic planes of Ti nearest the fault, and is uncertain by about 0.6, from the reference alone. The other is from the fault's own stress, as each per cent changes the lattice by −0.045%, taken as alike along all axes.", "r2SCAN": -20.6, "its_parts": {"from_the_sites": -20.2, "from_the_lattice": -0.4}}, "relaxation_volume_at_the_reference_from_the_cell's_pressure_r2SCAN_ang3": -2.3, "clean_fault_r2SCAN": {"energy_mJ_per_m2": 343, "expansion_along_the_normal_ang": 0.08, "volume_for_each_site_ang3": 17.38}, "perfect_crystal_r2SCAN": {"space_group": "P6_3/mmc (194)", "unstrained_cell_to_which_the_indices_refer": {"a_ang": 2.936, "b_ang": 2.936, "c_ang": 4.639, "alpha": 90.0, "beta": 90.0, "gamma": 120.0}, "bulk_modulus_at_fixed_shape_and_sites_GPa": 117}, "structures_r2SCAN": {"about": "The atoms are those nearest the guest, in Å from it, with z along the fault's normal.", "cell_ang": [[8.808, -5.085, 0.0], [0.0, 10.17, 0.0], [-1.468, -0.848, 23.278]], "at_a_height_of_-1.17_ang": ["W 0.000 0.000 0.000", "Ti 0.003 -1.688 2.304", "Ti -1.460 0.846 2.304", "Ti -1.422 -0.821 -2.340", "Ti 1.424 -0.821 -2.339", "Ti 0.001 1.644 -2.339", "Ti 1.467 0.847 2.305", "Ti -1.468 -2.537 -0.028", "Ti -2.931 -0.003 -0.028", "Ti 1.464 2.540 -0.027", "Ti 2.932 -0.002 -0.027", "Ti 1.470 -2.538 -0.027", "Ti -1.463 2.542 -0.027", "Ti -2.934 -1.694 2.332", "Ti 2.942 -1.695 2.334", "Ti 0.002 3.395 2.334", "Ti 0.001 -3.421 -2.355", "Ti -2.962 1.711 -2.355", "Ti 2.963 1.711 -2.356", "Ti 0.002 0.001 -4.691", "Ti -1.462 -0.844 4.654", "Ti 1.468 -0.843 4.653", "Ti 0.003 1.693 4.653", "Ti -1.466 -4.223 2.326", "Ti -4.391 0.842 2.326", "Ti 1.474 -4.223 2.326", "Ti -2.920 3.388 2.326", "Ti 2.949 -3.372 -2.348", "Ti 4.395 -0.866 -2.347", "Ti -1.446 4.239 -2.348"], "at_the_reference": ["W 0.000 0.000 0.000", "Ti 1.325 2.480 -0.003", "Ti 2.810 -0.093 -0.003", "Ti 1.313 -0.919 2.326", "Ti -0.139 1.597 2.326", "Ti 1.313 -0.919 -2.328", "Ti -0.140 1.596 -2.328", "Ti 1.308 -2.582 -0.004", "Ti -1.583 2.424 -0.004", "Ti -1.551 -0.896 2.304", "Ti -1.552 -0.896 -2.305", "Ti -1.549 -2.589 -0.004", "Ti -3.017 -0.047 -0.004", "Ti 2.811 1.623 -2.299", "Ti 2.812 1.624 2.299", "Ti -0.128 -3.497 2.336", "Ti -3.093 1.638 2.336", "Ti -0.128 -3.497 -2.338", "Ti -3.093 1.638 -2.338", "Ti -0.138 -0.079 4.646", "Ti -0.140 -0.081 -4.655", "Ti 4.275 -0.918 -2.322", "Ti 1.343 4.162 -2.322", "Ti 4.294 2.479 -0.004", "Ti 2.804 -3.448 2.302", "Ti 2.802 -3.448 -2.303", "Ti -1.584 4.152 2.302", "Ti -1.585 4.151 -2.303", "Ti -0.112 5.023 -0.004", "Ti 4.294 -2.609 -0.004"]}, "run_times": ["r²SCAN relaxation of the perfect crystal, in the DFT code (2 atoms): 17 s on 8 vCPUs (AMD EPYC).", "r²SCAN relaxation of a fault, with single points of it and of the perfect crystal, in the DFT code (10 atoms): 127 s on 16 vCPUs (AMD EPYC).", "a search of a guest's sites and forms on the learned potential PET-MAD (120 atoms): 30 s on 16 vCPUs (AMD EPYC).", "r²SCAN runs of the wide cell without a guest, in the DFT code, 2 runs (120 atoms): 194 to 215 s each on 16 vCPUs (AMD EPYC, AMD EPYC 9755).", "r²SCAN relaxation and single point of a guest at one site, in the DFT code, 9 runs (120 atoms): 613 to 1,192 s each on 32 vCPUs (AMD EPYC, Intel Xeon).", "r²SCAN relaxation and single point of a guest at one site, in the DFT code, 3 runs (120 atoms): 47 to 50 s each on one H100.", "PBEsol search for the perfect crystal's volume, in the DFT code (2 atoms): 5 s on 8 vCPUs (AMD EPYC).", "PBEsol single points on r²SCAN's structures, in the DFT code, 3 runs (120 atoms): 469 to 586 s each on 16 vCPUs (AMD EPYC 9755, Intel Xeon, Intel Xeon 6975P-C).", "RPBE search for the perfect crystal's volume, in the DFT code (2 atoms): 7 s on 8 vCPUs (AMD EPYC).", "RPBE single points on r²SCAN's structures, in the DFT code, 3 runs (120 atoms): 572 to 1,534 s each on 16 vCPUs (AMD EPYC 9755, Intel Xeon, Intel Xeon 6975P-C)."]}